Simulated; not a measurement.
{"series": "Guests making the same hops into vacancies of amorphous TaN, in which only the guest changes", "guest": "Y", "host": "amorphous TaN", "what": "One Y atom on a site of Ta, hopping into a vacancy of that site's element beside it. A real glass needn't diffuse by vacancies, which can close up, above all when it's warm.", "method": "Plane-wave PAW DFT in our DFT code, in neutral cells at the host's own lattice, with a Gaussian smearing of 0.1 eV and no vibrational terms. r²SCAN relaxed the atoms to about 0.025 eV/Å, and ran climbing-image elastic bands to 0.06, at the one k-point (¼, ¼, ¼) and without the program's default test that a top has only one unstable direction. Its energies are single points with a search for lower electronic states, on a shifted 2×2×2 mesh, with a smooth cutoff centred on 510 eV, and are extrapolated to no smearing. PBEsol and RPBE have the same structures, scaled to the host's volume in that functional, with no relaxation or search of their own, so a very low barrier can come out negative. They start from r²SCAN's state, or for a foreign guest from V to Ni afresh, with a moment on it.", "search": "The learned potential PET-MAD-S 1.6 tried 24 random vacancies, each with up to three of its nearest like atoms. 23 stayed open at both ends of a hop with a barrier, and each took its easiest such hop. r²SCAN ran 12 of them for the host's own atom, and these are among those that it confirmed. So they aren't a fair sample of all its sites, and probably favour that atom over a guest. A guest starts from that atom's band. The potential also relaxed three bowed paths for it, and r²SCAN ran the lowest that went another way, if that was about as low. Other neighbours' hops, and the vacancy's way back round the guest, weren't tried.", "definitions": "The substitution energy is that of exchanging a host atom for the guest, with both elements as reservoirs. It and the binding count from any lower state to which the host relaxed once its atom was put back (host_settled_by_eV). A vacancy's formation energy is against its own element too. The binding is positive where the guest makes the vacancy cheaper to form. The barrier is the path's top over its start. The activation over the host's own atom is the guest's barrier, less that atom's on the same hop and less the binding. An element's reference is its crystal, relaxed in each functional: hexagonal close-packed Y (μB an atom: 0.7 in r²SCAN, though the real metal is no magnet); body-centred cubic Ta. A rate is (kT/h) exp(−barrier/kT), with that prefactor assumed, for a guest that is already at the start. It ignores the hop back, and so is no rate of diffusion. Neighbours lie within 0.45 Å of the sum of the two covalent radii. Charges and volumes are Bader's, and are null where the program warned of unstable basins at or beside the guest, and for Be, whose charges proved erratic. Moments are Hirshfeld's, and in a host that is otherwise no magnet a small one on the cell alone may be an artefact. atoms_near lists those within 3.6 Å of the guest, by their x, y and z from it in Å. band is at the one k-point, and gives each image's distance of the guest from its start in Å, and its energy in eV. Of the other bands, an unfinished one was usually stopped as too high, so its top is no saddle, and one to no well ends under 0.05 eV below its top. band's_warnings are the program's own codes. estimated_change_at_a_relaxed_volume_eV comes from the pressures and the bulk modulus, and isn't included in any value.", "lab_check": "This sort of host hasn't been checked. In metallic glasses, changes between guests in the main method's mean activation over the host's own atom missed those in measured activation energies of diffusion by 105% of their size.", "known_errors": "Sites differ, and one guest's barriers in one host scatter by a median 60% of their mean. A missed path leaves a barrier too high. Twice as many bowed paths from another seed moved 48 barriers by a mean of 0.000 eV (0.0% of their mean size). Going from the one k-point to the mesh moved 1309 barriers of voids and vacancies by a mean of 0.05 eV (5% of their mean size), and a 3×3×3 mesh then moved 16 voids' barriers by a mean of 0.02 eV (1% of their mean size). VASP's r²SCAN, on the same structures, differed from 23 barriers by a mean of 0.005 eV (0.5% of their mean size). The test of a top's order left 13 voids' barriers unchanged, 12 of them in metallic glasses. Three more, in trial cells of nitrides, gave no comparison, as the repeat found a lower start. No larger cell was tried.", "the_host": {"cells": "3 periodic cells with no surface, chosen from four or five for a low energy and no strong Bragg peak, though so small a cell can be partly ordered or demixed. Learned potentials quenched them from the melt (NEP89, under 1 GPa, at about 600 K/ps; PET-MAD-S 1.6 at about 300 K/ps), with springs to keep hot anions from pairing. The learned PET-MAD-S 1.6 annealed each briefly and kept whichever of 430 or more local disturbances, swaps of unlike atoms among them, lowered it, and r²SCAN relaxed it to about zero stress. Such a glass can still settle further, and a deposited film can be more porous, less pure or crystalline.", "atoms_in_a_cell": {"N": 56, "Ta": 56}, "in_r²SCAN_without_spin": {"density_g_cm3": 13.41, "one_cell's_rough_bulk_modulus_GPa": 250, "states_at_the_Fermi_level_per_eV_and_atom": 0.26, "mean_Bader_charges_e": {"N": -1.7, "Ta": 1.7}}}, "over_the_hops": {"on_Ta_sites": {"substitution_energy_eV": {"count": 4, "mean": {"r²SCAN": -0.48, "PBEsol": -0.41, "RPBE": -0.45}, "r²SCAN's_range": [-0.56, -0.36], "r²SCAN's_standard_error": 0.04, "methods'_agreement_beyond_0.05_eV": {"on_each_member's_sign": {"agree": 4, "disagree": 0}, "on_each_pair's_order": {"agree": 2, "disagree": 1, "too_close_to_tell": 3}}}, "activation_over_the_host's_own_atom_eV": {"count": 3, "mean": {"r²SCAN": -2.42, "PBEsol": -2.29, "RPBE": -2.22}, "r²SCAN's_range": [-3.42, -1.78], "r²SCAN's_standard_error": 0.51, "methods'_agreement_beyond_0.05_eV": {"on_each_member's_sign": {"agree": 3, "disagree": 0}, "on_each_pair's_order": {"agree": 3, "disagree": 0}}}}}, "hops": [{"hop": 1, "cell": 1, "between_sites_of": "Ta", "substitution_energy_eV": {"r²SCAN": -0.47, "PBEsol": -0.32, "RPBE": -0.41}, "activation_over_the_host's_own_atom_eV": {"r²SCAN": -1.78, "PBEsol": -1.74, "RPBE": -1.56}, "barrier_of_the_host's_own_atom_eV": {"r²SCAN": 1.26, "PBEsol": 1.33, "RPBE": 1.25}, "vacancy's_formation_energy_with_no_guest_eV": {"r²SCAN": 1.42, "PBEsol": 1.67, "RPBE": 1.04}, "in_r²SCAN": {"with_no_vacancy": {"distance_from_the_site_Å": 0.2, "neighbours": {"N": {"count": 6, "shortest_Å": 2.21, "mean_Å": 2.38}, "Ta": {"count": 12, "shortest_Å": 2.92, "mean_Å": 3.29}}, "charge_e": 1.71, "volume_Å³": 11.9, "moment_μB": 0.0}, "at_the_start": {"neighbours": {"N": {"count": 5, "shortest_Å": 2.2, "mean_Å": 2.28}, "Ta": {"count": 12, "shortest_Å": 3.0, "mean_Å": 3.41}}, "charge_e": 1.86, "volume_Å³": 12.9, "moment_μB": 0.0, "atoms_near": "N -1.37 -0.68 -1.58; N -1.05 1.71 0.91; N 1.95 1.18 0.23; N 1.38 -1.68 -0.81; N -1.34 -1.44 1.37; Ta 0.26 -2.87 0.85; Ta -2.40 0.35 1.80; Ta 0.63 2.98 0.22; N 1.75 -1.61 1.97; Ta -0.13 -2.21 -2.24; Ta 3.04 -0.94 0.36; Ta 0.25 -0.75 3.21; Ta -2.69 -1.94 -0.39; Ta 2.37 -0.59 -2.44; N 1.85 1.36 -2.61"}, "at_the_top": {"neighbours": {"N": {"count": 6, "shortest_Å": 2.2, "mean_Å": 2.46}, "Ta": {"count": 12, "shortest_Å": 2.97, "mean_Å": 3.51}}, "charge_e": 1.97, "volume_Å³": 13.8, "moment_μB": 0.0, "atoms_near": "N -1.40 -1.29 -1.11; N -0.90 1.40 1.54; N 1.33 -1.92 -0.14; N 1.95 0.88 0.94; N 1.81 0.99 -1.86; N -1.24 -1.67 1.92; Ta 0.70 2.74 0.90; Ta 0.06 -2.64 -1.69; Ta 2.45 -0.98 -1.79; Ta -2.29 0.07 2.36; Ta 3.00 -1.19 1.03; N 0.90 -1.24 -3.04; Ta 0.28 -3.08 1.47; Ta -2.69 -2.22 0.25; N -0.83 3.39 -0.51"}, "moving_most_across_the_top": "the guest", "at_the_end": {"neighbours": {"N": {"count": 6, "shortest_Å": 2.25, "mean_Å": 2.57}, "Ta": {"count": 10, "shortest_Å": 3.05, "mean_Å": 3.4}}, "charge_e": 1.85, "volume_Å³": 14.5, "moment_μB": 0.0}, "jump_Å": 2.17, "neighbours_left_behind": 10, "other_atoms_that_moved_over_1_Å": [], "band": [[0.0, 0.0], [0.1, 0.01], [0.1, -0.01], [0.4, 0.06], [0.7, 0.12], [1.0, 0.02], [1.3, -0.16], [1.5, -0.36], [1.7, -0.58], [1.9, -0.69], [2.2, -0.73]], "band's_warnings": ["neb_end_point"], "moved_with_spin": false, "rise_in_the_cell's_pressure_from_start_to_top_GPa": -0.72, "estimated_change_at_a_relaxed_volume_eV": {"barrier": 0.02}}}, {"hop": 2, "cell": 2, "between_sites_of": "Ta", "substitution_energy_eV": {"r²SCAN": -0.56, "PBEsol": -0.55, "RPBE": -0.44}, "activation_over_the_host's_own_atom_eV": {"r²SCAN": -2.05, "PBEsol": -1.96, "RPBE": -1.97}, "barrier_of_the_host's_own_atom_eV": {"r²SCAN": 1.63, "RPBE": 1.68}, "vacancy's_formation_energy_with_no_guest_eV": {"r²SCAN": 2.39, "PBEsol": 2.97, "RPBE": 1.88}, "in_r²SCAN": {"with_no_vacancy": {"distance_from_the_site_Å": 0.1, "neighbours": {"N": {"count": 6, "shortest_Å": 2.23, "mean_Å": 2.34}, "Ta": {"count": 11, "shortest_Å": 3.02, "mean_Å": 3.29}}, "charge_e": 1.83, "volume_Å³": 11.8, "moment_μB": 0.0}, "at_the_start": {"neighbours": {"N": {"count": 6, "shortest_Å": 2.17, "mean_Å": 2.41}, "Ta": {"count": 12, "shortest_Å": 3.16, "mean_Å": 3.5}}, "charge_e": 2.0, "volume_Å³": 13.3, "moment_μB": 0.0}, "at_the_top": {"neighbours": {"N": {"count": 6, "shortest_Å": 2.13, "mean_Å": 2.49}, "Ta": {"count": 13, "shortest_Å": 3.15, "mean_Å": 3.65}}, "charge_e": 2.08, "volume_Å³": 13.8, "moment_μB": 0.0, "atoms_near": "N 2.03 -0.18 -0.61; N -1.74 1.08 0.71; N -1.07 -2.02 0.97; N 0.46 1.99 -1.57; N 1.58 0.78 1.97; N 0.34 -1.90 -2.28; Ta -0.59 -2.97 -0.86; N 1.98 -1.88 1.71; Ta 2.35 -1.45 -1.94; Ta -1.27 3.05 0.83; Ta 3.22 -0.25 1.11; N -2.80 0.17 -1.95; N -0.66 0.31 3.38; Ta 2.41 1.45 -2.03; Ta -3.26 1.43 -0.48"}, "moving_most_across_the_top": "the guest", "at_the_end": {"neighbours": {"N": {"count": 6, "shortest_Å": 2.23, "mean_Å": 2.37}, "Ta": {"count": 10, "shortest_Å": 3.16, "mean_Å": 3.46}}, "charge_e": 2.02, "volume_Å³": 12.7, "moment_μB": 0.0}, "jump_Å": 2.13, "neighbours_left_behind": 10, "other_atoms_that_moved_over_1_Å": [], "band": [[0.0, 0.0], [0.1, 0.02], [0.3, 0.09], [0.7, 0.27], [1.0, 0.17], [1.3, -0.22], [1.6, -0.56], [1.8, -0.83], [2.0, -1.0], [2.1, -1.03], [2.1, -1.07]], "moved_with_spin": false, "rise_in_the_cell's_pressure_from_start_to_top_GPa": -0.36, "estimated_change_at_a_relaxed_volume_eV": {"barrier": 0.02}}}, {"hop": 3, "cell": 2, "between_sites_of": "Ta", "no_barrier": "The guest hardly rests at its start, as its path rises by under 0.05 eV, on the band or in the single points.", "no_binding": "The pair falls from its start with hardly any barrier, so that is no resting place.", "doubts": ["Some of these results are doubtful; see the notes after them."], "substitution_energy_eV": {"r²SCAN": -0.36, "PBEsol": -0.29, "RPBE": -0.44}, "barrier_of_the_host's_own_atom_eV": {"r²SCAN": 1.21, "PBEsol": 1.28, "RPBE": 1.1}, "vacancy's_formation_energy_with_no_guest_eV": {"r²SCAN": 2.35, "PBEsol": 2.76, "RPBE": 1.87}, "in_r²SCAN": {"with_no_vacancy": {"distance_from_the_site_Å": 0.2, "neighbours": {"N": {"count": 7, "shortest_Å": 2.19, "mean_Å": 2.44}, "Ta": {"count": 10, "shortest_Å": 2.86, "mean_Å": 3.2}}, "charge_e": 1.79, "volume_Å³": 12.0, "moment_μB": 0.0}, "at_the_start": {"neighbours": {"N": {"count": 6, "shortest_Å": 2.22, "mean_Å": 2.48}, "Ta": {"count": 10, "shortest_Å": 3.03, "mean_Å": 3.44}}, "charge_e": 1.95, "volume_Å³": 13.6, "moment_μB": 0.0, "atoms_near": "N 0.44 1.90 -1.06; N 0.18 -1.90 -1.20; N -2.09 0.95 -0.04; N 2.47 -0.49 -0.35; N 0.22 -2.27 1.33; N -1.25 -0.05 2.65; Ta 1.82 -2.43 0.01; Ta -1.20 -2.87 0.06; Ta -1.35 2.66 -1.19; N 1.44 -0.65 2.83; Ta 2.81 0.21 1.70; Ta -2.12 1.78 1.87; N -0.94 -0.27 -3.22; N 1.79 2.04 2.15; Ta 2.05 2.84 0.01; Ta -3.47 -0.48 0.25; Ta 0.30 1.08 3.38"}}, "notes_on_the_results": {"doubts": ["At the start, a host atom lies over 1 Å from its place in the hop of the host's own atom."]}}, {"hop": 4, "cell": 3, "between_sites_of": "Ta", "doubts": ["Some of these results are doubtful; see the notes after them."], "substitution_energy_eV": {"r²SCAN": -0.52, "PBEsol": -0.48, "RPBE": -0.51}, "barrier_of_the_host's_own_atom_eV": {"r²SCAN": 2.21, "PBEsol": 2.28, "RPBE": 2.02}, "vacancy's_formation_energy_with_no_guest_eV": {"PBEsol": 2.16, "RPBE": 1.32}, "in_r²SCAN": {"with_no_vacancy": {"distance_from_the_site_Å": 0.2, "neighbours": {"N": {"count": 7, "shortest_Å": 2.22, "mean_Å": 2.54}, "Ta": {"count": 13, "shortest_Å": 2.93, "mean_Å": 3.3}}, "charge_e": 1.6, "volume_Å³": 12.9, "moment_μB": 0.0}, "at_the_start": {"neighbours": {"N": {"count": 6, "shortest_Å": 2.33, "mean_Å": 2.44}, "Ta": {"count": 12, "shortest_Å": 3.02, "mean_Å": 3.4}}, "charge_e": 1.84, "volume_Å³": 13.6, "moment_μB": 0.0, "atoms_near": "N -1.57 0.63 -1.60; N 1.05 -2.08 0.12; N 2.18 0.43 0.92; N 0.15 -0.75 2.38; N -2.02 0.59 1.38; N 1.25 0.16 -2.23; Ta 1.51 -1.80 -1.89; Ta -0.50 1.12 2.76; Ta -3.01 -0.08 -0.39; Ta 2.73 0.93 -0.98; N -0.54 -2.34 -1.94; Ta -1.91 -1.39 2.29; Ta 1.85 2.42 1.45; Ta 3.07 -1.47 0.52; N -0.14 2.97 1.75; Ta -1.48 -0.78 -3.07; Ta 1.02 -2.58 2.16; N 1.93 2.88 -0.58"}, "at_the_top": {"neighbours": {"N": {"count": 6, "shortest_Å": 2.34, "mean_Å": 2.43}, "Ta": {"count": 12, "shortest_Å": 3.01, "mean_Å": 3.4}}, "charge_e": 1.85, "volume_Å³": 13.6, "moment_μB": 0.0, "atoms_near": "N -1.59 0.59 -1.61; N 1.03 -2.11 0.11; N 2.16 0.37 0.95; N 0.13 -0.80 2.36; N 1.23 0.14 -2.17; N -2.02 0.55 1.37; Ta 1.48 -1.82 -1.89; Ta -0.52 1.08 2.77; Ta -3.02 -0.11 -0.38; Ta 2.76 0.94 -0.94; N -0.55 -2.39 -1.96; Ta -1.90 -1.42 2.27; N -0.12 2.90 1.74; Ta 1.91 2.39 1.49; Ta 3.04 -1.51 0.53; N 1.94 2.87 -0.56; Ta -1.50 -0.82 -3.08; Ta 0.98 -2.64 2.16; Ta 2.05 -0.14 2.94"}, "moving_most_across_the_top": "Ta, 8.6 Å from the guest", "at_the_end": {"neighbours": {"N": {"count": 7, "shortest_Å": 2.28, "mean_Å": 2.47}, "Ta": {"count": 11, "shortest_Å": 3.1, "mean_Å": 3.44}}, "charge_e": 2.0, "volume_Å³": 12.9, "moment_μB": 0.0}, "jump_Å": 2.12, "neighbours_left_behind": 9, "other_atoms_that_moved_over_1_Å": [], "band": [[0.0, 0.0], [0.0, 0.07], [0.1, -0.25], [0.1, -0.55], [0.4, -0.57], [1.3, -0.81], [2.0, -1.65], [2.0, -1.52], [2.0, -1.02], [2.1, -0.95], [2.1, -1.03]], "band's_warnings": ["neb_end_point"], "moved_with_spin": false, "rise_in_the_cell's_pressure_from_start_to_top_GPa": 0.66, "estimated_change_at_a_relaxed_volume_eV": {"barrier": -0.02}}, "notes_on_the_results": {"doubts": ["The motion across the top is chiefly that of other atoms, so the barrier of the hopping atom's own step may differ.", "Between its ends the band dips 0.6 eV below both, so the barrier isn't that of leaving the lowest state on the way."]}}], "run_times": ["r²SCAN relaxations and elastic bands in our DFT code, for a hop into a vacancy, 4 runs (111 atoms): 43 to 79 s each on one H200.", "searches for lower electronic states, and single points in r²SCAN, PBEsol and RPBE, in our DFT code, 5 runs (111 to 112 atoms): 43 to 142 s each on one H200.", "a search for paths on the learned potential PET-MAD-S 1.6, 4 runs (111 atoms): 672 to 1,056 s each on 4 vCPUs (AMD EPYC).", "r²SCAN relaxations and elastic bands in our DFT code, for a hop into a vacancy, 4 runs (111 atoms): 1,003 to 5,358 s each on 16 vCPUs (AMD EPYC 9755, Intel Xeon, Intel Xeon 6975P-C, Intel Xeon Platinum 8259CL).", "searches for lower electronic states, and single points in r²SCAN, PBEsol and RPBE, in our DFT code, 8 runs (111 to 112 atoms): 1,016 to 7,894 s each on 16 vCPUs (AMD EPYC 9755, AMD EPYC 9R45, Intel Xeon, Intel Xeon 6975P-C).", "r²SCAN relaxations in our DFT code, of a guest on the host's site, 4 runs (112 atoms): 143 to 271 s each on 8 vCPUs (AMD EPYC).", "r²SCAN relaxation of an element's crystal in our DFT code, 2 runs (1 to 2 atoms): 11 to 22 s each on 8 vCPUs (AMD EPYC).", "PBEsol relaxation of an element's crystal in our DFT code, 2 runs (1 to 2 atoms): 8 to 14 s each on 8 vCPUs (AMD EPYC).", "RPBE relaxation of an element's crystal in our DFT code, 2 runs (1 to 2 atoms): 9 to 13 s each on 8 vCPUs (AMD EPYC).", "searches for lower electronic states, and single points in r²SCAN, PBEsol and RPBE, in our DFT code, 2 runs (112 atoms): 44 s each on one H100."]}